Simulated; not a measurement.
{"molecule": "SnH2(NHMe2)", "what": "The cross section and rate for the ionisation of (dimethylamine)dihydridotin by electrons, with its polarisability, in the gas", "formula": "C2H9NSn", "ligands": {"NHMe2": "dimethylamine"}, "about": "Each species is calculated as one molecule in vacuum, in its lowest form found. Molecules are chosen to fill series, and some have never been made.", "series": ["The ions of MH2(NHMe2), in the gas", "The ions of SnH2L (L neutral), in the gas"], "method": {"structure": "The lowest form found of the neutral, a singlet, from starts that the learned potential OrbMol-v2 proposed. It was relaxed in ωB97X-D3(BJ), in PySCF.", "cross_section": "The binary-encounter-Bethe (BEB) model of Kim and Rudd (Phys. Rev. A 50, 3954), a formula with no fitted constant, on the binding and kinetic energies of Hartree–Fock orbitals from PySCF 2.15.1. Those are in def2-TZVP. The level with the largest share (95%) of the orbital that ωB97X-D3(BJ)'s ion lacks is moved to ωB97M-V's vertical ionisation energy, as is any that lies above that, and the others keep Hartree–Fock's energies, which are often too deep. The rates depend strongly on those levels, so they're rougher than the peak. It's the total over all the ions that a collision gives, but leaves out excitation followed by autoionisation. Orbitals of like energies are listed together. Atoms beyond Ne have that basis uncontracted, and SBKJC core potentials, after Huo and Kim (Chem. Phys. Lett. 319, 576). Ionisation from those cores is left out.", "on_G₀W₀'s_levels": "The same sum, on ωB97X-D3(BJ)'s orbitals in that basis, with their binding energies from PySCF's G₀W₀ (density-fitted, by analytic continuation), and with no level moved. Each estimates a band of the photoelectron spectrum, without spin–orbit coupling, though beyond about 20 eV a real band often breaks up into satellites. Levels that DFT puts deeper than 40 eV only keep DFT's energies, and are marked so. A level's make-up is Löwdin's, in the free atoms' orbitals.", "dipole_and_polarisability": "ωB97M-V without its VV10 term, in PySCF, with all electrons in x2c-TZVPPall and diffuse functions. The polarisability is the electronic part alone, from the dipole in small static fields."}, "checks_against_measurements": ["On 13 measured peak cross sections of main-group molecules (etchants, CO2 and halides of Si, Ga, Ge and Sn), BEB on Hartree–Fock's levels is off by a mean of 1.54 Å² (20.6%), and it misses the limits that were set beforehand (20% in values, 50% in their differences, and 85% of those with the right sign). Its mean signed error is -9.8%, and its largest is 3.71 Å². Its differences between related molecules are 38% off, and 10 of the 11 that are clearly not zero have the right sign. On those 13, BEB on G₀W₀'s levels is off by 22.7%, and misses the limits too. On 7 more (alcohols, oxides of nitrogen and C2H2), which are too few to judge, the two are off by 12.5% and 20.6%, or 16.1% and 19.5% with a rough value for SiMe4.", "The rates, and the cross sections away from the peak, aren't checked.", "On 240 measured photoelectron bands up to 20 eV, of 50 small closed-shell molecules with no metal (matched in order), G₀W₀ is off by a mean of 0.24 eV (1.6%) and at most 1.0 eV, which passes the limit of 3% that was set beforehand. On 58 measured first bands of closed shells, many with heavy atoms, G₀W₀ is off by a mean of 0.15 eV (1.3%) and at most 0.5 eV, which passes the limit of 3% that was set beforehand. Radicals' aren't checked.", "On 16 measured polarisabilities (of hydrides, halides, three metallocenes and OsO4), ωB97M-V is off by a mean of 0.31 Å³ (3.6%), which passes the limit of 6% that was set beforehand, as do its trends. It had no case like this one, so this counts as unchecked."], "vertical_ionisation_energy_eV": {"ωB97M-V": 7.59, "PBE0-D3(BJ)": 7.5, "r²SCAN-D4": 7.49, "B2GP-PLYP-D3(BJ)": 7.58, "CCSD(T)": 7.64}, "Hartree–Fock_orbitals_[binding_eV,kinetic_eV,electrons]": [[7.5, 10.0, 2, "moved to the ionisation energy"], [10.4, 12.3, 2], [11.9, 35.9, 2], [14.9, 33.3, 2], [15.0, 29.8, 2], [15.6, 17.3, 2], [15.8, 27.6, 2], [17.4, 35.0, 2], [18.6, 25.3, 2], [19.4, 31.4, 2], [24.5, 37.5, 2], [26.9, 37.2, 2], [34.3, 47.1, 2], [307.0, 435.9, 4], [425.0, 601.9, 2]], "BEB_cross_section_Å²": {"8 eV": 0.19, "10 eV": 1.12, "12 eV": 2.22, "15 eV": 3.84, "20 eV": 6.67, "30 eV": 10.5, "50 eV": 13.1, "70 eV": 13.3, "100 eV": 12.5, "200 eV": 9.47, "500 eV": 5.38, "1000 eV": 3.22}, "its_peak": {"eV": 62, "Å²": 13.3}, "BEB_rate_coefficient_for_Maxwellian_electrons_m³_per_s": {"kT = 2 eV": {"value": 1.2e-15, "with_the_methods'_highest_and_lowest_ionisation_energies": [1.2e-15, 1.3e-15]}, "kT = 3 eV": {"value": 6.4e-15, "with_the_methods'_highest_and_lowest_ionisation_energies": [6.2e-15, 6.6e-15]}, "kT = 5 eV": {"value": 2.9e-14, "with_the_methods'_highest_and_lowest_ionisation_energies": [2.9e-14, 3e-14]}, "kT = 10 eV": {"value": 1.2e-13, "with_the_methods'_highest_and_lowest_ionisation_energies": [1.2e-13, 1.2e-13]}}, "on_G₀W₀'s_levels": {"G₀W₀_levels_[binding_eV,kinetic_eV,electrons,make-up]": [[7.6, 10.6, 2, "57% Sn 5p, 24% Sn 5s"], [9.9, 12.5, 2, "64% H 1s, 34% Sn 5p"], [11.0, 37.4, 2, "50% N 2p, 26% H 1s"], [14.2, 32.7, 4, "47% C 2p, 36% H 1s"], [14.6, 16.5, 2, "38% H 1s, 37% Sn 5s"], [15.0, 28.2, 2, "60% C 2p, 37% H 1s"], [16.3, 36.2, 2, "46% C 2p, 31% N 2p"], [17.0, 24.0, 2, "35% C 2p, 27% N 2p"], [18.0, 32.1, 2, "36% N 2p, 33% C 2p"], [22.1, 38.4, 2, "36% H 1s, 28% C 2s"], [24.0, 38.5, 2, "48% C 2s, 30% H 1s"], [29.6, 48.0, 2, "48% N 2s, 20% C 2s"], [281.0, 435.5, 4, "99% C 1s", "DFT's"], [393.8, 601.4, 2, "100% N 1s", "DFT's"]], "BEB_cross_section_Å²": {"8 eV": 0.177, "10 eV": 1.11, "12 eV": 2.4, "15 eV": 4.19, "20 eV": 7.46, "30 eV": 11.6, "50 eV": 14.3, "70 eV": 14.5, "100 eV": 13.5, "200 eV": 10.2, "500 eV": 5.78, "1000 eV": 3.45}, "its_peak": {"eV": 61, "Å²": 14.6}, "BEB_rate_coefficient_for_Maxwellian_electrons_m³_per_s": {"kT = 2 eV": 1.3e-15, "kT = 3 eV": 6.8e-15, "kT = 5 eV": 3.2e-14, "kT = 10 eV": 1.3e-13}, "agreement": "Its first level, at 7.61 eV, is within 1% of ωB97M-V's vertical ionisation energy. Its peak is 9% above that on Hartree–Fock's levels, and its rate at kT = 3 eV is 7% above theirs."}, "in_ωB97M-V": {"dipole_moment_D": 4.63, "mean_polarisability_Å³": 13.3}, "atoms_in_ωB97X-D3(BJ)_Å": "Sn 0.000 0.000 0.000; H 0.212 -1.014 1.442; H -0.970 -1.237 -0.825; C 1.939 -1.023 -2.296; N 1.836 -1.183 -0.841; C 3.066 -0.811 -0.133; H 2.785 -1.596 -2.715; H 1.002 -1.356 -2.763; H 2.082 0.044 -2.525; H 1.595 -2.144 -0.621; H 2.933 -0.992 0.942; H 3.250 0.264 -0.285; H 3.940 -1.378 -0.498", "run_times": ["ωB97X-D3(BJ) relaxations of a neutral species, with its vibrations, and its single points in four functionals and with spin–orbit coupling, and its ions at that structure, its Hartree–Fock orbitals and its dipole in small fields, in PySCF (13 atoms): 412 s on 4 vCPUs (Intel Xeon).", "ωB97X-D3(BJ) single points of a neutral and its cation, with the neutral's Hartree–Fock orbitals and G0W0 levels, in PySCF (13 atoms): 60 s on 4 vCPUs (Intel Xeon)."]}